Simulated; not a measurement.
{"title": "Electromigration: the electrons' wind on Al as it jumps into a vacancy of Al2Sc", "method": "Plane-wave PAW DFT, at 570 eV with a Fermi–Dirac smearing of 0.1 eV and no spin–orbit coupling, in a cell of 96 sites at the cold lattice. r²SCAN relaxed this named jump's ends, from shaken starts, and its path, by a nudged elastic band of five images that also tried three routes to the side, and searched its start and top for lower electronic states. Other routes through the crystal weren't searched here. On a spline through that band, and with no further relaxation, 9 images (half of them by symmetry) gave self-consistent Hamiltonians on 4×4×4 k-points, which the program projected on s, p and d orbitals on 2×2×2. The highest energy is that of a parabola through the top three. The wind is from our own script, and not from that program. It sets each Hamiltonian into the infinite crystal, solves for the scattered waves at the Fermi level (broadened by 0.06 eV) to all orders, fills them as a current would with one relaxation time for all, and sums their work on the atom and its yielding neighbours. Between images it interpolates the Hamiltonians by a cubic, and takes more points of that wherever the force peaks. PBEsol, RPBE and LAK take the same path, scaled to each one's own volume of the crystal, and start from the same spin state. This is a jump in the bulk, whereas atoms in a thin line mostly move along its boundaries and faces. LAK's energies aren't given.", "our tests": "From cells of 64 sites to ones of 108 or 125, r²SCAN's K changed by 1 to 11% for the own atoms of Al, Cu and Mo, by 9 µΩ·cm (over half of a value near zero) for Rh's, and by 40% for Ni in NiAl. From about 100 sites to twice as many, it changed by 7% for that jump and by 4% for one of Al in CuAl2. Twice as many images changed it by 2% or less for Mn in Cu and Nb in Al3Nb, by 3 and 12 µΩ·cm (17% and nearly all, of values near zero) for Ir in IrAl and Rh in RhSi, and by 6 to 48% for Co in Cu, Rh, Ir, W and Co2Si, whose electronic state seems to switch on the way. A band of 11 images changed it by at most 5% in five crooked jumps, and twice the broadening raised Mo's by 11%. On unrelaxed jumps in PBEsol, a rough second route through the program's own linear response gave the force at the top within about 15% in Cu and Al and 35% in Mo. The single relaxation time is untested, and matters most where electrons and holes nearly cancel.", "lab check": "This method missed its lab check. Against 14 firmly measured effective charges times resistivities, nearly all in noble or simple metals, the main method had the wrong sign in 1 (sodium, whose cold cell distorted), and erred by a factor of 1.7 on average, with a wrong sign counted as tenfold. Against 14 less certain ones it had the wrong sign in 4, and the factor was 3.3. In transition metals its sign was wrong in 3 of 4. Most measurements include the direct force, and laboratories differ severalfold. We found none for Ru, Mo, Rh, Ir, W or a compound.", "host": {"formula": "Al2Sc", "structure": "C15", "space group": "Fd-3m (227)", "a, b and c in r²SCAN, Å": [7.557, 7.557, 7.557]}, "jump": {"sites": "from the Al site to another", "length, Å": 2.67, "in units of a, b and c": [0.0, 0.25, 0.25], "its path, in r²SCAN": "With its copies this jump leads through the whole crystal."}, "result": {"about": "K is the current's work over the whole jump, divided by the jump's length, the charge e and the current density. It's negative where the atom is pushed along the electrons' flow, towards the anode, and K over the metal's resistivity is the wind's part of this jump's effective charge Z*. The field's direct force isn't in it. An element's measured Z* combines all the jumps that carry it through the crystal, and a solute's also has the flow of vacancies around it.", "the wind's coefficient K, in µΩ·cm, for a current along the jump": {"r²SCAN": -183, "PBEsol": -177, "RPBE": -179, "LAK": -191}, "K with the Fermi level 0.05 eV lower and higher, in r²SCAN": [-182, -187], "direction": "As calculated, with the current along the jump, the wind pushes it along the electrons' flow in each method, and their range is 8% of their mean. K's real sign may be the opposite, since this method often had the wrong sign against the few, uncertain measurements in transition metals.", "the size of its mean force at 10 MA/cm², in r²SCAN, eV/µm": 0.18, "the highest energy over the start, with no current, eV": {"r²SCAN": 0.62, "PBEsol": 0.47, "RPBE": 0.48}, "rates": {"about": "The common logarithm of (kT/h) exp(−E/kT), per second, for this jump once the vacancy is there, with the highest energy as E. The prefactor is assumed, so it may be a power of ten or two off. In our tests, larger cells changed such barriers by up to 7%, or by up to about 2.5 powers of ten at 105 °C.", "105 °C": {"r²SCAN": 4.6, "PBEsol": 6.6, "RPBE": 6.5}, "400 °C": {"r²SCAN": 8.5, "PBEsol": 9.6, "RPBE": 9.6}}}, "along the path, in r²SCAN": {"the atom's progress along the jump at each image, Å": [0.11, 0.38, 0.68, 1.0, 1.34, 1.67, 2.0, 2.29, 2.56], "energy at each image, eV": [0.0, 0.11, 0.33, 0.54, 0.62, 0.54, 0.33, 0.11, 0.0], "K in each stretch between images, µΩ·cm": [-147, -155, -214, -269, -270, -214, -154, -147], "its nearest atoms in r²SCAN, Å": {"at the start": ["2 Al at 2.63", "2 Al at 2.69", "1 Al at 2.73", "1 Sc at 3.08", "2 Sc at 3.12"], "at the top": ["2 Al at 2.58", "1 Sc at 2.69", "2 Sc at 2.88"]}, "the whole defect's resistivity, µΩ·cm per at.%": {"by our script, with Ziman's formula, along the jump": {"at the start": 30.8, "at the middle image": 38.5}, "at the start, as a mean over directions": {"by that formula": 29.6, "by the program's own solver, in r²SCAN": 23.8}}}, "series": ["The electrons' wind on the host atoms in conductors for wiring"], "structures, in r²SCAN": {"crystal": {"primitive vectors, Å": [[0.0, 3.7787, 3.7787], [3.7787, 0.0, 3.7787], [3.7787, 3.7787, 0.0]], "atoms, Å": ["Sc 3.7787 3.7787 3.7787", "Sc 5.668 5.668 5.668", "Al 0.9447 0.9447 0.9447", "Al 0.9447 2.834 2.834", "Al 2.834 0.9447 2.834", "Al 2.834 2.834 0.9447"], "supercell, in primitive vectors": [[1, 1, 1], [-1, 3, -1], [-1, -1, 3]]}, "the jump's two sites, Å": [[0.9447, 0.9447, 0.9447], [0.9447, 2.834, 2.834]], "the atom and its nearest at the start, from its first site": ["Al -0.052 0.08 0.08", "Al 1.81 0.079 1.939", "Al 1.81 1.939 0.079", "Al -1.896 -1.882 0.008", "Al -1.896 0.008 -1.882", "Al 0.015 -1.853 -1.853", "Sc -2.894 0.923 0.921", "Sc -0.97 -1.001 2.86", "Sc -0.971 2.86 -1.001", "Sc 0.936 0.953 -2.817", "Sc 0.936 -2.818 0.953", "Sc 2.827 -0.938 -0.939", "Al -1.815 3.702 1.842", "Al -1.815 1.842 3.703", "Al -3.787 -1.894 1.89", "Al -3.787 1.891 -1.894", "Al 1.881 -1.882 3.785", "Al 1.881 3.785 -1.882", "Al 3.741 1.874 -1.853", "Al 3.741 -1.853 1.873"], "the atom and its nearest at the top, from its first site": ["Al -0.366 0.944 0.944", "Al 1.856 1.876 0.014", "Al 1.857 0.015 1.876", "Sc -3.061 0.945 0.945", "Sc -0.997 -1.039 2.929", "Sc -0.996 2.929 -1.039", "Al -1.818 -1.763 0.095", "Al -1.818 0.095 -1.763", "Al -1.819 3.653 1.796", "Al -1.819 1.796 3.654", "Al 0.034 -1.807 -1.807", "Al 0.035 3.695 3.695", "Sc 0.959 0.97 -2.857", "Sc 0.958 -2.857 0.97", "Sc 0.959 0.919 4.747", "Sc 0.959 4.747 0.918", "Sc 2.883 -0.963 -0.963", "Sc 2.884 2.853 2.854"]}, "run_times": ["r²SCAN relaxation of the perfect crystal (6 atoms): 9 s on 8 vCPUs (AMD EPYC).", "r²SCAN relaxations and nudged elastic band in the DFT code (95 atoms): 6,103 s on 16 vCPUs (Intel Xeon Platinum 8375C).", "r²SCAN single points along a jump, with their models in local orbitals, in the DFT code (95 atoms): 2,414 s on 16 vCPUs (AMD EPYC 9755).", "PBEsol stresses of the perfect crystal, for its volume, in the DFT code (6 atoms): 17 s on 8 vCPUs (AMD EPYC).", "PBEsol single points along a jump, with their models in local orbitals, in the DFT code (95 atoms): 799 s on 16 vCPUs (AMD EPYC 9R45).", "RPBE stresses of the perfect crystal, for its volume, in the DFT code (6 atoms): 19 s on 8 vCPUs (AMD EPYC).", "RPBE single points along a jump, with their models in local orbitals, in the DFT code (95 atoms): 1,023 s on 16 vCPUs (AMD EPYC).", "LAK stresses of the perfect crystal, for its volume, in the DFT code (6 atoms): 20 s on 8 vCPUs (AMD EPYC).", "LAK single points along a jump, with their models in local orbitals, in the DFT code (95 atoms): 1,139 s on 16 vCPUs (AMD EPYC).", "r²SCAN residual resistivity in the DFT code (95 atoms): 123 s on 16 vCPUs (AMD EPYC)."]}